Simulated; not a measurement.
{"material": "amorphous Hf₅₀Y₂₆Si₂₄ oxide", "nominal_atomic_percent": {"Hf": 17.42, "O": 65.16, "Si": 8.36, "Y": 9.06}, "how_its_cells_were_made": "The learned potential PET-MAD-S 1.6 cooled 6 melts of about 100 atoms (starting temperature 4200 to 4500 K) at 91 to 99 K/ps, with its pressure corrected to DFT's, to 45% of their starting temperature, and then to 300 K in a few ps. VASP, in r²SCAN+rVV10 without spin, then relaxed each glass's atoms and volume at 0 K. Springs kept the hot anions from pairing. So fast a quench leaves more disorder than a real glass has, and the composition may really crystallise or unmix.", "cell": "Number 3 of 6. One cell's values scatter about the glass's.", "atoms_in_the_cell": {"Hf": 18, "O": 67, "Si": 8, "Y": 10}, "structure": {"method": "A learned potential's quench, last relaxed in r²SCAN+rVV10 by our DFT code.", "cubic_cell_side_angstrom": 10.938, "positions_angstrom": {"Hf": [[10.88, 2.02, 6.69], [9.95, 0.9, 9.83], [3.45, 5.95, 4.74], [10.72, 8.0, 8.49], [6.48, 1.55, 5.41], [8.2, 4.04, 8.15], [0.62, 4.97, 10.55], [8.52, 7.25, 2.9], [2.12, 1.98, 0.73], [2.1, 7.19, 1.22], [4.43, 10.67, 0.07], [5.2, 4.34, 7.66], [4.32, 4.89, 10.67], [1.46, 9.76, 10.34], [8.15, 4.05, 0.61], [7.29, 9.26, 0.36], [0.51, 5.2, 6.68], [6.5, 9.67, 3.43]], "O": [[4.08, 2.78, 6.51], [5.72, 9.97, 1.46], [5.38, 1.46, 10.77], [4.2, 6.8, 1.19], [7.94, 2.77, 4.2], [3.87, 9.74, 7.29], [6.49, 3.31, 8.84], [7.59, 2.4, 1.59], [5.9, 9.99, 9.75], [0.71, 5.81, 1.57], [3.55, 0.71, 1.77], [2.91, 4.13, 4.38], [0.13, 5.75, 8.73], [5.13, 2.71, 4.17], [6.05, 4.37, 0.71], [7.82, 0.05, 5.51], [2.72, 0.61, 10.11], [5.21, 5.87, 3.45], [5.85, 0.58, 7.22], [0.27, 2.57, 4.69], [8.21, 9.55, 2.2], [0.41, 0.51, 0.4], [8.78, 7.6, 0.47], [4.89, 5.93, 8.94], [5.17, 10.52, 5.0], [10.54, 9.88, 9.47], [3.95, 3.64, 9.11], [2.19, 6.35, 6.22], [10.49, 7.12, 6.64], [0.37, 1.58, 8.59], [1.19, 2.57, 2.4], [0.23, 5.45, 4.68], [10.3, 8.15, 3.15], [6.74, 0.8, 3.3], [6.84, 3.21, 6.44], [8.28, 10.86, 10.61], [8.41, 6.15, 4.64], [1.52, 9.12, 7.99], [1.47, 3.21, 10.25], [1.75, 9.25, 1.47], [8.54, 5.23, 2.24], [7.27, 5.56, 7.29], [7.55, 8.4, 4.43], [10.17, 3.92, 0.7], [8.84, 0.89, 7.82], [3.41, 8.98, 10.27], [6.65, 7.58, 2.01], [2.13, 9.32, 5.36], [2.41, 7.15, 3.35], [8.78, 7.53, 8.76], [6.63, 7.57, 10.16], [4.7, 8.49, 3.33], [8.7, 2.62, 9.82], [4.97, 5.43, 5.94], [9.78, 3.75, 6.91], [6.14, 8.75, 7.0], [8.27, 5.31, 9.91], [2.77, 1.56, 4.38], [2.48, 5.76, 10.67], [0.83, 7.8, 10.39], [10.39, 0.3, 5.82], [2.01, 0.62, 6.85], [1.44, 3.46, 6.99], [1.02, 0.11, 3.41], [9.27, 9.26, 7.04], [9.53, 1.11, 2.78], [3.54, 3.4, 0.99]], "Si": [[5.32, 10.09, 6.6], [5.16, 7.15, 2.45], [9.06, 10.75, 6.55], [8.12, 6.93, 10.08], [8.1, 1.7, 2.97], [3.67, 2.82, 4.94], [2.27, 9.99, 6.84], [1.21, 1.67, 3.77]], "Y": [[10.65, 4.31, 2.95], [2.57, 2.17, 8.35], [5.31, 2.43, 1.78], [8.06, 7.51, 6.45], [3.01, 10.08, 3.41], [4.89, 8.1, 8.86], [0.67, 7.65, 4.79], [6.85, 4.74, 4.74], [10.38, 10.18, 2.14], [6.85, 1.13, 9.23]]}}, "density": {"method": "The volume that VASP's r²SCAN+rVV10 gave after the learned potential's quench.", "known_error": "It was 4% from the measured density (root mean square) in 45 oxide glasses and dense films.", "g_per_cm3": 6.85}, "thermal_conductivity": {"method": "Calculated by the harmonic theory of Allen and Feldman, in r²SCAN+rVV10 without spin, by our plane-wave PAW DFT code. That relaxed the cell's atoms again at its volume, to 0.003 eV/Å, and found its force constants by perturbation theory, at 500 eV and Γ. They were interpolated to 4×4×4 wavevectors, with the long-ranged forces of the Born charges. A mode's diffusivity sums its couplings to the others by the heat flux, and we gave that sum's delta function a Gaussian's standard deviation of 1.1 meV, which is four spacings of the lower half of the modes. The modes have Bose–Einstein statistics, and the structure is frozen at every temperature. Anharmonicity, the long free paths of sound waves, any electrons' heat and a film's interfaces are left out.", "known_error": "It usually reads low, and it failed its check on films. For about 55 bulk oxide glasses at room temperature, it gave a median 0.8 of the measured value, and 0.65 to 1.1 for eight in ten. About a quarter of those were measured as diffusivities, which we multiplied by our own heat capacities. For 19 oxide and nitride films the median was 0.8 too, but that range was 0.5 to 1.6, and it predicted the changes between one laboratory's films no better than assuming none. In–Zn and In–Ga–Zn oxides read 0.45 to 0.75, and no oxide of Hf or Zr could be checked. Other temperatures are nearly unchecked, and the cold values can be much lower still, as Si₃N₄'s was at 100 K.", "at_300_k_w_per_m_k": 0.784, "along_x_y_and_z_at_300_k_w_per_m_k": [0.802, 0.773, 0.777], "by_temperature_w_per_m_k": {"100 K": 0.403, "150 K": 0.551, "200 K": 0.657, "250 K": 0.731, "300 K": 0.784, "400 K": 0.85, "500 K": 0.887, "600 K": 0.91}}, "dielectric_response": {"method": "Perturbation theory in r²SCAN+rVV10 by our DFT code, on a shifted 2×2×2 mesh, with the ions' part from the harmonic modes at Γ. One soft mode can dominate that part in a cell.", "known_error": "These weren't themselves checked against measurements. In 356 oxide cells both constants were a median 2% above those of a method in VASP, whose static constant erred by about 25% against measured oxides. That one was 1.6 to 1.8 times too high for five of nine films with much La or Zr, and only 0.4 to 0.6 of the four highest measured constants, those of Nb₂O₅, SrTa₂O₆, LaLuO₃ and a bismuth borate.", "electronic_dielectric_constant": 3.8, "static_dielectric_constant": 16.0, "mean_born_charges_e": {"Hf": 4.8, "O": -2.27, "Si": 3.39, "Y": 3.89}}, "run_times": ["r²SCAN+rVV10 relaxation, perturbation theory with a field and Allen–Feldman sums in our DFT code (103 atoms): 788 s on 16 vCPUs (AMD EPYC)."]}